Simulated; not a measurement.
{"formula": "K4La3YS8", "space_group": "R-3m", "property": "spin–orbit splittings at the band edges", "method": {"name": "r²SCAN with spin–orbit coupling", "program": "dft", "known_error": "In our tests on 11 semiconductors with no atom heavier than tellurium, r²SCAN's split-off energies were typically 5% under the measured ones (in Carrier and Wei, arXiv:cond-mat/0403409), while its gaps are usually too narrow, and its spin splittings have had only one test against measurement (Sakano et al., arXiv:1205.3005)."}, "notes": ["The bands, and so the gap, were made self-consistent with spin–orbit coupling, with no atom moved.", "The crystal has an inversion, which with time reversal keeps every level twofold, so no band's spins are split.", "The remaining notes are on the crystal's structure and ground state.", "The gap in r²SCAN+rVV10 is typically 20 to 30% too narrow, by our tests."], "structure": {"cell": {"a": 8.422, "c": 21.788}, "sites": [["K", "3a", 0, 0, 0], ["K", "9e", 0.5, 0, 0], ["La", "9d", 0.5, 0, 0.5], ["Y", "3b", 0, 0, 0.5], ["S", "6c", 0, 0, 0.2379], ["S", "18h", 0.1611, 0.8389, 0.5696]], "relaxed_in": "r²SCAN+rVV10", "starting_structure": "a calculated one from the Alexandria database"}, "values": {"r²SCAN_gap_without_the_coupling_eV": 2.85, "r²SCAN_gap_with_the_coupling_eV": 2.81, "valence_top_at": "Γ", "conduction_bottom_at": "Γ", "valence_spin_splitting_meV": 0, "valence_spin_splitting_coefficient_α_eV_Å": 0, "conduction_spin_splitting_meV": 0, "conduction_spin_splitting_coefficient_α_eV_Å": 0}, "ground_state": {"method": "r²SCAN+rVV10", "program": "dft", "energy_above_hull_meV_per_atom": 8, "magnetic_order": "none"}, "notes_on_the_results": {"notes": ["Without the coupling, the conduction edge at Γ has three levels within 85 meV. With it, the second pair of levels there lies 86 meV higher than the first, and the third 87 meV higher. The closest fit to one threefold level has a split-off energy of 1.9 meV. That doesn't count as a value, since they may be unrelated f levels of La.", "Without the coupling, the valence edge isn't a threefold level that lies clear of the other bands, so it gets no split-off energy."]}, "run_times": {"this_property": ["r²SCAN single point, 2 runs (16 atoms): 5 s (3×3×3 k-mesh) and 9 s (108 k-points) on 4 vCPUs (AMD EPYC).", "r²SCAN single point with band energies (16 atoms, 3×3×3 k-mesh, bands at 35 k-points): 7 s on 16 vCPUs (AMD EPYC).", "r²SCAN single point with band energies (16 atoms, 3×3×3 k-mesh, bands at 3 k-points): 5 s on 4 vCPUs (AMD EPYC).", "r²SCAN+SOC single point with band energies (16 atoms, 3×3×3 k-mesh, with a search for the band edges over many further k-points): 15 s on 16 vCPUs (Intel Xeon).", "Together these used 7.1 vCPU-minutes."]}}